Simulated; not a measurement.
{"formula": "LuZn3", "space_group": "Pnma", "property": "plasma frequency and Fermi velocity", "method": {"name": "r²SCAN", "program": "The DFT code and BoltzTraP2 26.3.1", "known_error": "In our tests on 28 metals, its plasma frequencies missed the measured ones by 13% in the median and were mostly too high, most of all in the magnets Fe and FeSn, at 1.7 and 2.6 times the measured."}, "notes": ["BoltzTraP2 interpolated the bands from 2282 irreducible k-points. The sums over the Fermi surface are at 300 K, without spin–orbit coupling. The plasma frequency is Drude's, unscreened. All electrons are taken to have one mean free path λ, which isn't calculated. Correlations that make electrons heavier are left out."], "structure": {"cell": {"a": 6.57, "b": 4.247, "c": 9.834}, "sites": [["Lu", "4c", 0.2215, 0.25, 0.1647], ["Zn", "4c", 0.0792, 0.25, 0.8533], ["Zn", "4c", 0.2812, 0.25, 0.4578], ["Zn", "4c", 0.4609, 0.25, 0.8964]], "relaxed_in": "r²SCAN", "starting_structure": "a calculated one from the Materials Project"}, "values": {"plasma_frequency_eV": 4.16, "rms_fermi_velocity_1e5_m_per_s": 5.48, "resistivity_times_mean_free_path_1e-16_ohm_m2": 16.5, "lowest_plasma_frequency_eV": 3.41, "highest_plasma_frequency_eV": 4.8, "resistivity_times_mean_free_path_along_best_axis_1e-16_ohm_m2": 12.8, "resistivity_times_mean_free_path_along_worst_axis_1e-16_ohm_m2": 24.9}, "ground_state": {"method": "r²SCAN", "program": "dft", "energy_above_hull_meV_per_atom": 0, "magnetic_order": "none"}, "notes_on_the_results": {"notes": ["The plasma frequency is 4.80 eV along b, 4.17 along a and 3.41 along c, with a root mean square of 4.16. On their own k-mesh, these sums have 0.38 states per eV and atom at the Fermi level.", "The resistivity times λ is 12.8 × 10⁻¹⁶ Ω m² along b, 15.9 along a and 24.9 along c, with a harmonic mean of 16.5."]}, "run_times": {"this_property": ["r²SCAN single point with band energies, 11 runs (16 atoms, 168 k-points): from 16 s (bands at 65 k-points) to 65 s (bands at 913 k-points) on 16 vCPUs (AMD EPYC), summing to 7.9 min.", "BoltzTraP2, band interpolation and Boltzmann transport, 5 runs (16 atoms): from 4 s (6 bands, 65 irreducible k-points) to 40 s (8 bands, 2,282 irreducible k-points) on 4 vCPUs (Intel Xeon), summing to 61 s.", "Together these used 2.2 vCPU-hours."]}}